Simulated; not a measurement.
{"formula": "Ba2SrZr2O7", "space_group": "I4/mmm", "property": "Bader charges", "method": {"name": "r²SCAN, with Bader's analysis of the density", "program": "our DFT code", "known_error": "In our tests on over 100 crystals, our DFT code's and VASP's mean charges of an element differed by 0.01 e in the median, and by about 0.3 e at most, in perchlorates, where our DFT code's match a calculation with all the electrons."}, "notes": ["A Bader charge is not an oxidation state: in a salt it's usually smaller, and in an alloy it also counts how the atoms share the space.", "Our own script averages the atoms' charges, and gives any maximum of the density on a bond between two like atoms of a non-metal or metalloid to those atoms.", "The remaining notes are on the crystal's structure and ground state.", "The gap in r²SCAN is typically 20 to 30% too narrow, by our tests."], "values": {"mean_charges_e": {"Ba": 1.54, "Sr": 1.65, "Zr": 2.63, "O": -1.43}, "mean_basin_volumes_Å3": {"Ba": 24.2, "Sr": 17.5, "Zr": 9.7, "O": 14.9}}, "structure": {"cell": {"a": 4.175, "c": 21.731}, "sites": [["Ba", "4e", 0, 0, 0.1855], ["Sr", "2a", 0, 0, 0], ["Zr", "4e", 0, 0, 0.4044], ["O", "2b", 0, 0, 0.5], ["O", "4e", 0, 0, 0.3072], ["O", "8g", 0, 0.5, 0.0933]], "relaxed_in": "r²SCAN", "starting_structure": "a calculated one from the Alexandria database"}, "ground_state": {"method": "r²SCAN", "program": "our DFT code", "energy_above_hull_meV_per_atom": 42, "magnetic_order": "none"}, "run_times": {"this_property": ["Our DFT code, r²SCAN single point with Bader charges (12 atoms, 243 k-points): 16 s on 4 vCPUs (AMD EPYC)."]}}